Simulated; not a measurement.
{"formula": "Sr2Ru2Si2C", "space_group": "C2/m", "property": "band gap", "method": {"name": "HSE06, without phonons or spin–orbit coupling", "program": "dft", "known_error": "In our tests HSE06 closed several narrow gaps, of up to 0.3 eV, and an optical one of 0.75 eV. A zero can also be false where the real crystal has a lower symmetry."}, "values": {"band_gap_eV": 0.0}, "structure": {"cell": {"a": 11.359, "b": 4.159, "c": 7.406, "beta": 127.16}, "sites": [["Sr", "4i", 0.4383, 0, 0.6906], ["Ru", "4i", 0.191, 0, 0.0813], ["Si", "4i", 0.1895, 0, 0.7581], ["C", "2a", 0, 0, 0]], "relaxed_in": "r²SCAN", "starting_structure": "a calculated one from the Alexandria database"}, "ground_state": {"method": "r²SCAN", "program": "dft", "energy_above_hull_meV_per_atom": 35, "band_gap_eV": 0.0, "magnetic_order": "none"}, "run_times": {"this_property": ["HSE06 single point with band energies (7 atoms, 108 k-points, bands at 9 k-points): 16 s on 16 vCPUs (AMD EPYC)."]}}